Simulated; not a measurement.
{"formula": "SrCuScSe3", "space_group": "Cmcm", "property": "band gap", "method": {"name": "HSE06, without phonons or spin–orbit coupling, but for the values that name the coupling", "program": "dft", "known_error": "In our tests on 80 compounds of Cu or Ag, HSE06 missed the measured gap by 0.35 eV on average, and was usually too narrow."}, "notes": ["Coordinates of k are in the reciprocal axes of the conventional cell."], "structure": {"cell": {"a": 3.987, "b": 13.435, "c": 10.186}, "sites": [["Sr", "4c", 0, 0.2484, 0.25], ["Cu", "4c", 0, 0.5296, 0.25], ["Sc", "4a", 0, 0, 0], ["Se", "4c", 0, 0.9249, 0.25], ["Se", "8f", 0, 0.3659, 0.5572]], "relaxed_in": "r²SCAN", "starting_structure": "a calculated one from the Open Quantum Materials Database"}, "values": {"band_gap_eV": 1.55, "gap_type": "indirect", "valence_top_at": "Γ", "conduction_bottom_at": "zone-boundary point k = (0, 1, 0)", "least_direct_gap_eV": 1.82, "least_direct_gap_at": "zone-boundary point k = (0, 1, 0)", "band_gap_with_spin_orbit_eV": 1.5}, "ground_state": {"method": "r²SCAN", "program": "dft", "energy_above_hull_meV_per_atom": 0, "band_gap_eV": 0.94, "magnetic_order": "none"}, "notes_on_the_results": {"notes": ["The gap with spin–orbit coupling is HSE06's, less the 0.05 eV that the coupling takes from the gap in r²SCAN on this structure.", "The remaining notes are on the crystal's structure and ground state.", "The crystal's relaxation began in space group Pnma with 24 atoms in the primitive cell, and ended within 0.03 Å of the higher symmetry of space group Cmcm."]}, "run_times": {"this_property": ["HSE06 single point with band energies (12 atoms, 81 k-points, bands at 3 k-points): 43 s on 16 vCPUs (AMD EPYC).", "r²SCAN+SOC single point with band energies (12 atoms, 81 k-points, with a search for the band edges over many further k-points): 17 s on 16 vCPUs (AMD EPYC).", "Together these used 16 vCPU-minutes.", "Of these, the runs added for a study of the band edges with spin–orbit coupling (methods run: r²SCAN+SOC) used 4.5 vCPU-minutes.", "A calculation may also rest on runs that weren't added for it."]}}